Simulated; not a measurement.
{"formula": "Nb2V5Mo4", "space_group": "P-1", "property": "relaxed structure and formation energy", "method": {"name": "r²SCAN", "program": "dft", "known_error": "On alloys and other crystals with few anions or none in our tests, it missed measured formation enthalpies by 0.05 eV per atom and volumes by 1.5% on average. Its competing phases and elements may have used any of our builds. Put on one zero, their energies agreed within 0.13 meV per atom in nine of ten, but about one magnetic run in fifty ended in another state."}, "notes": ["A learned potential took the relaxation's first steps, and DFT finished it. No distortion of lower symmetry was looked for, except any that an order of spins or orbitals brings, so the crystal may be unstable against one.", "The hull is built from a list of measured and predicted phases of these elements, in the same method. Most of those were relaxed by a learned potential and then loosely by DFT, which in a few left the potential's cell as it was.", "In our tests the cohesive energies of 22 transition metals missed by 0.4 eV per atom on average, and a compound carries its elements' errors in proportion.", "The states at the Fermi level are averaged over about 0.1 eV.", "A label such as V1 counts that element's sites, in the structure's order.", "The formation energy is relative to bcc Nb, bcc V and bcc Mo.", "Our list of phases has no other structure of this formula, so none was compared."], "values": {"formation_energy_eV_per_atom": -0.046, "energy_above_hull_meV_per_atom": 72, "cohesive_energy_eV_per_atom": 5.39, "band_gap_eV": 0.0, "states_at_fermi_level_per_eV_per_atom": 0.98, "unenhanced_sommerfeld_coefficient_mJ_per_K2_per_mol_of_atoms": 2.31, "density_g_per_cm3": 8.32, "volume_Å3_per_atom": 14.95, "magnetic_order": "none", "dimensions_of_bonding": 3, "is_polar": false, "nearest_neighbours_Å": {"V–Mo": 2.57, "V–V": 2.58, "Nb–Mo": 2.66}, "neighbours": {"Nb": "4 Mo (2 at 2.66 to 2.71 and 2 at 3.13 to 3.16 Å), 4 Nb (1 at 2.70, 2 at 2.74 and 1 at 3.16 Å) and 6 V at 2.71 to 3.23 Å", "V1": "10 V at 2.58 to 3.03 Å and 4 Mo (2 at 2.60 and 2 at 3.06 Å)", "V2": "6 Mo (3 at 2.57 to 2.70 and 3 at 3.03 to 3.14 Å), 6 V at 2.59 to 3.08 Å and 2 Nb at 2.74 and 3.10 Å", "V3": "6 V at 2.58 to 3.08 Å, 4 Mo (2 at 2.62 to 2.65 and 2 at 3.05 to 3.11 Å) and 4 Nb at 2.71 to 3.23 Å", "Mo1": "8 V (4 at 2.57 to 2.70 and 4 at 3.03 to 3.12 Å) and 6 Mo (4 at 2.66 to 2.74 and 2 at 3.08 to 3.09 Å)", "Mo2": "4 V (2 at 2.65 to 2.68 and 2 at 3.11 to 3.14 Å), 6 Mo at 2.66 to 3.23 Å and 4 Nb (2 at 2.66 to 2.71 and 2 at 3.13 to 3.16 Å)"}, "lowest_mixture_of_other_formulas": [{"formula": "VMo", "space_group": "Pm-3m", "share_of_atoms": 0.5, "formation_energy_eV_per_atom": -0.13, "structure_is_from": "OQMD"}, {"formula": "Nb2V3Mo", "space_group": "R-3m", "share_of_atoms": 0.409, "formation_energy_eV_per_atom": -0.1, "structure_is_from": "Alexandria"}, {"formula": "NbMo", "space_group": "Pm-3m", "share_of_atoms": 0.091, "formation_energy_eV_per_atom": -0.13, "structure_is_from": "OQMD"}], "energy_above_that_mixture_meV_per_atom": 72}, "structure": {"cell": {"a": 2.743, "b": 6.641, "c": 9.158, "alpha": 92.29, "beta": 95.2, "gamma": 97.5}, "sites": [["Nb", "2i", 0.0874, 0.8152, 0.4502], ["V", "1a", 0, 0, 0], ["V", "2i", 0.381, 0.2707, 0.8263], ["V", "2i", 0.4446, 0.0868, 0.2597], ["Mo", "2i", 0.1868, 0.6421, 0.9141], ["Mo", "2i", 0.2621, 0.4499, 0.3544]], "relaxed_in": "r²SCAN", "before_relaxation": {"source": "a calculated one from the Alexandria database", "space_group": "P-1", "cell": {"a": 2.744, "b": 6.712, "c": 9.225, "alpha": 92.31, "beta": 95.4, "gamma": 97.48}, "sites": [["Nb", "2i", 0.088, 0.8151, 0.4502], ["V", "1a", 0, 0, 0], ["V", "2i", 0.3783, 0.2702, 0.8263], ["V", "2i", 0.4456, 0.0872, 0.2602], ["Mo", "2i", 0.1859, 0.6417, 0.9139], ["Mo", "2i", 0.2639, 0.4497, 0.3545]]}}, "notes_on_the_results": {"notes": ["No lower state came from starting with parallel or opposed spins."]}, "run_times": {"relaxation_and_ground_state": ["The learned potential PET-OMat, first guess at the structure, which DFT may not use (11 atoms): 10 s on 4 vCPUs (Intel Xeon).", "r²SCAN single point (11 atoms, 72 k-points, spin-polarised): 33 s on 4 vCPUs (AMD EPYC).", "r²SCAN single point, 22 runs: from 9 s (11 atoms, 208 k-points, light settings) to 39 s (22 atoms, 112 k-points, spin-polarised, light settings) on 16 vCPUs, summing to 7.6 min.", "r²SCAN relaxation, 2 runs (11 atoms): 31 s (240 k-points, 6 steps) and 33 s (576 k-points, 5 steps) on 16 vCPUs (AMD EPYC).", "r²SCAN single point with band energies (11 atoms, 280 k-points, bands at 706 k-points): 22 s on 16 vCPUs (AMD EPYC).", "Together these used 2.5 vCPU-hours."]}}